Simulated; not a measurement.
{"formula": "KBOF2", "space_group": "P2_1/c", "property": "point defect", "of": {"defect": "O on F's site", "site": ["F", "4e", 0.421, 0.1662, 0.6827]}, "method": {"name": "HSE06 supercell at one k-point, with the atoms held where r²SCAN left them after a search in PBEsol, and corrected for its size", "program": "VASP 6.6.1, with our DFT code for the band gap and the permittivities, and pydefect 0.10.1 for the correction"}, "notes": ["Each charge's spin was chosen at a k-point that splits degenerate levels, and in PBEsol unless another came close there, so a higher one may be the true one. Only the nearest neighbours are listed, so longer bonds may be left out.", "The remaining notes are on the crystal's structure and ground state.", "The gap in r²SCAN is typically 20 to 30% too narrow, by our tests."], "caution": "Some of these results are doubtful; see the notes after them.", "structure": {"cell": {"a": 9.732, "b": 6.919, "c": 15.077, "beta": 128.7}, "sites": [["K", "4e", 0.1039, 0.0928, 0.431], ["K", "4e", 0.2852, 0.5664, 0.5823], ["K", "4e", 0.347, 0.7163, 0.8527], ["B", "4e", 0.0844, 0.1476, 0.1762], ["B", "4e", 0.2859, 0.1079, 0.6913], ["B", "4e", 0.346, 0.2332, 0.8654], ["O", "4e", 0.1414, 0.2386, 0.6256], ["O", "4e", 0.1999, 0.1392, 0.2967], ["O", "4e", 0.3576, 0.0828, 0.8062], ["F", "4e", 0.051, 0.549, 0.6313], ["F", "4e", 0.0896, 0.7152, 0.3665], ["F", "4e", 0.2292, 0.5818, 0.1357], ["F", "4e", 0.3431, 0.1514, 0.9531], ["F", "4e", 0.421, 0.1662, 0.6827], ["F", "4e", 0.4902, 0.6547, 0.0692]], "relaxed_in": "r²SCAN", "starting_structure": "a measured one from the Crystallography Open Database"}, "values": {"host_band_gap_eV": 8.11, "stable_charges": [1, 0, -1], "further_charges_may_be_stable": true, "transition_levels": [{"charges": "+1/0", "above_valence_band_eV": 0.14, "below_conduction_band_eV": 7.97}, {"charges": "0/-1", "above_valence_band_eV": 3.26, "below_conduction_band_eV": 4.85}]}, "ground_state": {"method": "r²SCAN", "program": "our DFT code", "energy_above_hull_meV_per_atom": 0, "magnetic_order": "none"}, "notes_on_the_results": {"notes": ["Charges from +1 to −1 were calculated, in a supercell of 120 atoms whose images lie 11.9 Å apart. There, at one mean-value k-point, away from Γ, VASP relaxed twelve defect structures with PBEsol, and then, with r²SCAN, the best at each charge that the defect held. A relaxation stops, often at its first step in the second functional, once it is predicted to gain under 4 meV more in the first or 8 meV in the second, and that gain is counted. One that runs out of steps may have up to 50 meV left. The size correction (after Kumagai and Oba) uses a static permittivity of 4.8 to 5.6 by axis. Of three sites it is on the one that is lowest at a charge of −1, by 0.03 and 0.17 eV in PBEsol. Its other charges were started only there, and on another site its levels may differ. Of the six sites that F has, only three were calculated.", "VASP then ran HSE06 on three of the defect's structures and on the perfect cell, with the atoms held. Those are the states that were stable in r²SCAN or might become so, and the hybrid hasn't tested any other charge. The valence-band top is the perfect cell's highest level, moved by r²SCAN's step from its k-point to the true top, and the gap of 8.1 eV is HSE06's by our DFT code.", "As the Fermi level rises through the gap, the defect's charge goes from +1 to 0, then −1. (+1/0) lies 0.14 eV above the valence-band top and 7.97 eV below the conduction-band bottom. (0/−1) lies 3.26 eV above the valence-band top and 4.85 eV below the conduction-band bottom.", "Counting from the valence-band top, the study from r²SCAN's energies, in the same gap, has (+1/0) at 0.78 eV; (0/−1) at 3.23 eV.", "At a charge of −1, it has 1 B at 1.35 Å, where F had 1 B at 1.46 Å. At a charge of 0, with one unpaired electron and 77% of the atoms' spin on one O, it has 1 B at 1.43 Å, where F had 1 B at 1.46 Å, and lies 0.3 Å off the site. At a charge of +1, with two unpaired electrons and 77% of the atoms' spin on two O, it has 1 B at 1.43 Å, where F had 1 B at 1.46 Å, and lies 0.3 Å off the site.", "At a charge of +1, HSE06 leaves a force of 1.8 eV/Å, net of any in the perfect cell, on an atom, so that state might gain up to some tenths of an eV by relaxing.", "The study in r²SCAN has these doubts, which the hybrid hasn't tested. At a charge of +1 this O isn't bonded to one of the host's O, and the search can miss such a bond. In 14 hosts in which our runs in r²SCAN found it, the level (+1/0) lay at most about 1.2 eV below (0/−1), and here it lies further below. So a lower form may well have been missed, and the energy at +1 may be too high and (+1/0) too low, perhaps by 1 eV.", "In the study in r²SCAN, the last hole at a charge of +1 is bound hardly more deeply, if at all, than one that traps itself in the perfect crystal, which gains 1.57 eV with its self-interaction avoided. So it may belong or pass to the host, and that charge may not be stable. HSE06 often makes so wide a gap too narrow, by a few tenths of an eV or, in the widest, by over 2 eV, so levels may lie further from one edge or both than is given, and one just inside the true gap may be missed."], "on_the_method": {"known_error": "This sort of defect wasn't checked systematically, but donors' levels deeper than 0.1 eV were 0.3 eV from measured ones on average, and anion vacancies' 0.5 eV."}}, "run_times": {"this_property": ["Our DFT code, r²SCAN single point (60 atoms, 12 k-points): 32 s on 4 vCPUs (Intel Xeon Platinum 8375C).", "Our DFT code, HSE06 single point (60 atoms, 8 k-points): 3.5 min on 32 vCPUs (Intel Xeon).", "Our DFT code, r²SCAN single point with band energies (60 atoms, 45 k-points, bands at 4 k-points): 18 s on 16 vCPUs (Intel Xeon).", "Our DFT code, r²SCAN DFPT Γ-point phonons, permittivity and Born charges with their ground state (60 atoms, 12 k-points, further k-points of its own for the field's response): 9 s on one H100 GPU.", "pydefect, finite-size charge corrections, 13 runs: 2 to 4 s each on 4 vCPUs, summing to 32 s.", "Its runs, timed or not, include those on the perfect crystal, and the semilocal search for the defect's structures."]}}